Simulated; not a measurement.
{"formula": "YSc2Ag2", "space_group": "P4/mbm", "property": "magnetic ground state among collinear orders", "method": {"name": "r²SCAN", "program": "dft", "known_error": "On metals with no moment on V to Ni or in an f shell in our tests, it told rightly whether a magnet has a net moment or is an antiferromagnet in 4 of 7, gave moments to 7 of 18 that have no magnetic order, and made weak magnets' moments several times too large. Its competing phases and elements may have used any of our builds. Put on one zero, their energies agreed within 0.13 meV per atom in nine of ten, but about one magnetic run in fifty ended in another state."}, "notes": ["The moments are spins alone, and a site's is that within a sphere whose radius is about 0.4 of its atom's shortest bond."], "caution": "Some of these results are doubtful; see the notes after them.", "values": {"magnetic_order": "ferromagnetic", "kind_of_order_is_decided_in_this_method": false, "net_moment_μB_per_formula_unit": 1.31, "magnetisation_T": 0.13, "site_moments_μB": {"Y": 0.25, "Sc": 0.17}, "spin_polarisation_at_fermi_level_percent": -17, "list_of_orders": [{"order": "parallel spins", "energy_meV_per_magnetic_atom": 0}, {"order": "no moments", "energy_meV_per_magnetic_atom": 6.8}]}, "structure": {"cell": {"a": 8.034, "c": 3.545}, "sites": [["Y", "2a", 0, 0, 0], ["Sc", "4h", 0.1619, 0.6619, 0.5], ["Ag", "4g", 0.371, 0.871, 0]], "relaxed_in": "r²SCAN", "starting_structure": "a calculated one from the Alexandria database"}, "ground_state": {"method": "r²SCAN", "program": "dft", "energy_above_hull_meV_per_atom": 93}, "notes_on_the_results": {"notes": ["By their coarse meshes of k-points, the list's energies can be several meV off.", "The polarisation is averaged over about 0.1 eV, and is negative since it favours the minority spin.", "The magnetic order is undecided, since a rougher run with opposed spins, which are slight within the atomic spheres, ended near or below parallel spins and wasn't followed up. The values are for the lowest of the other states. DFT often gives a metal weak moments that the real one lacks, so this one's may not be real.", "No state is clearly lower than this one, of those found from 19 collinear starts. The list's distances and energies, per Y or Sc atom, are from rougher runs with fewer k-points, on the structure relaxed from parallel spins. With the two compared states relaxed and with the full k-points, the best other state lies 6.7 meV per Y or Sc atom higher. One rougher run, whose opposed spins are slight within the atomic spheres, ended level with parallel spins, and isn't counted among the other states. So parallel spins may lead by less or not at all."]}}